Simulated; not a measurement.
{"formula": "Ag2HgGeTe2S2", "space_group": "C2", "property": "electronic permittivity and Born charges", "method": {"name": "HSE06 perturbation theory, with the ions held, on the structure from r²SCAN+rVV10", "program": "dft", "known_error": "In our tests of HSE06 on 19 crystals without moments, the electronic permittivity was typically 2% from the measured one, and at worst 35% too low."}, "notes": ["The structure's stability wasn't tested in HSE06.", "The values leave out spin–orbit coupling.", "The remaining notes are on the crystal's structure and ground state.", "r²SCAN+rVV10 puts Cu's and Ag's filled d levels too high, so such a compound's gap is typically 0.6 to 1.1 eV too narrow, and can close.", "With spin–orbit coupling a gap in r²SCAN+rVV10 is usually too narrow, so it needn't be nearer the real one than the gap without."], "caution": "Some of these results are doubtful; see the notes after them.", "values": {"electronic_permittivity": null, "refractive_index": null, "principal_refractive_indices": null, "birefringence": null, "reflectance_below_the_gap": null, "electronic_polarisability_Å3_per_formula_unit": null, "electronic_permittivity_tensor": null, "born_charges_e": null}, "structure": {"cell": {"a": 13.286, "b": 5.929, "c": 5.912, "beta": 114.69}, "sites": [["Ag", "4c", 0.245, 0, 0.3191], ["Hg", "2a", 0, 0.4226, 0], ["Ge", "2b", 0, 0.9197, 0.5], ["Te", "4c", 0.139, 0.1829, 0.8427], ["S", "4c", 0.1063, 0.7268, 0.3582]], "relaxed_in": "r²SCAN+rVV10", "starting_structure": "a calculated one from the Open Quantum Materials Database"}, "ground_state": {"method": "r²SCAN+rVV10", "program": "dft", "energy_above_hull_meV_per_atom": 47, "magnetic_order": "none"}, "notes_on_the_results": {"notes": ["The numbers that follow are only as calculated, and are too unsure to count as results. The response to a field didn't converge with the k-points of our usual mesh, and no finer one was run.", "Electronic permittivity ε∞, with the ions held: 8.16 along b, and from 7.89 to 8.30 in the plane of a and c, with a mean of 8.12. Well below the gap and above the vibrations, the mean gives a refractive index of 2.849, and the birefringence is 0.072.", "Born charges in e, as means over directions: Ag +1.14, Hg +2.73 (principal values +2.03, +2.95 and +3.21), Ge +2.78, Te −1.45 (principal values −2.07, −1.49 and −0.78), S −2.45 (principal values −3.68, −2.12 and −1.54).", "Where the gap without exact exchange is narrow or closed, as it is here, HSE06's electronic permittivity can be far off."]}, "run_times": {"this_property": ["HSE06 single point (8 atoms, 36 k-points): 25 s on 16 vCPUs (AMD EPYC).", "HSE06 DFPT permittivity and Born charges with their ground state (8 atoms, 36 k-points): 19 min on 16 vCPUs (AMD EPYC).", "Together these used 5.3 vCPU-hours."]}}